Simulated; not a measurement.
{"step": "CH2CO* → CH2C* + O*", "face": "Mo(111)", "about": "Part of a network of reactions for the thermal atomic layer deposition of Mo on itself. The slab was cut from the crystal at rev-vdW-DF2's lattice (a = 3.149 Å), and is 9.7 Å thick, with its lowest 50% of atoms held. In rev-vdW-DF2 its surface energy is 8% above that of the lowest face that was tried, (110). In rev-vdW-DF2's tests of this slab with Cl, CO and an adatom, a finer k-mesh than the energies' moved an energy of adsorption by up to 0.03 eV (1.5%), a wider cell (where the site was the same) by 0.010 eV (0.6%), and more held layers by 0.06 eV (3.7%), where the percentages are of those energies' mean size.", "method": "Plane-wave PAW DFT in our DFT code. rev-vdW-DF2 made the structures and vibrations, from starts that learned potentials proposed, and r²SCAN+rVV10, optB88-vdW and RPBE are single points on those structures. optB88-vdW is close kin to rev-vdW-DF2, so their agreement shows little, and RPBE has no dispersion, so it binds large fragments too weakly. A star marks what is adsorbed. Each fragment is alone in its cell on a clean face, where a film that grows is crowded and rough. Energies are electronic, with no zero-point energy unless they say so. The slab is Mo84, with its lowest 42 atoms held, in a cell of 1.20 nm² by 25 Å, with a dipole correction. Its k-mesh is 2×2 shifted for structures and 3×3 shifted for energies, which are extrapolated from a Gaussian smearing of 0.2 eV. Each energy had a search for lower electronic states. rev-vdW-DF2's also tested for a magnet, and the other methods have spin only where it found one. Wavenumbers are with the slab held still, so by the reduced mass the stretch of a bond to one of its atoms is too low, by up to about half where that atom is much the lighter. Reactants and products are each at their lowest found, and apart, from runs that aren't among those timed here. Free molecules and solids were relaxed in rev-vdW-DF2 too, in cells and meshes of their own, and each method has one cutoff for them and the slab. Atoms count as bonded within 1.22 times the sum of their covalent radii plus 0.1 Å, and hollows of different stacking aren't told apart.", "search": "The learned potential PET-MAD began 18 scans and 40 guesses with the bonds half made, and refined the lowest, which it also tried at 24 other places. Another learned potential climbed from 32 copies of the lowest tops. DFT tried 2 of the lowest paths, and a lower one may exist. Moves between sites and conformers are taken to be faster than the step. One calculator jumped between all these structures, which is the likely cause of any warning on its trajectory's energy.", "known_errors": ["Against 15 barriers of small molecules on Ru, Rh, Ir and NiAl, derived from measurements (three are those of functionals that match molecular beams, one of them RPBE), the mean absolute error was 0.41 eV (46% of the mean size) in rev-vdW-DF2, 0.50 (55%) in r²SCAN+rVV10, 0.35 (39%) in optB88-vdW and 0.16 (18%) in RPBE. On average rev-vdW-DF2 put the 7 from the gas 0.56 eV (77%) too low, the 5 splittings on the surface 0.29 eV (31%) too low and the 3 recombinations 0.28 eV (22%) too high. In rev-vdW-DF2, 29 differences between them of over 0.2 eV (0.87 on average) were 58% off, and 86% had the right sign. So rev-vdW-DF2 missed our pass mark (0.2 eV and 25%, with differences under 50% off and 85% right in sign). RPBE met it. Trends between faces are barely tested. No measured case had a halogen, a precursor or a large ligand, or was on Mo or a silicide.", "A random 162 steps were searched again on PET-MAD alone, about three times as hard and from another seed. In rev-vdW-DF2 its top was over 0.1 eV lower (about 14% of a typical barrier) in 24, and that much higher in 11. Only 10 of the lower ones were converged saddles that lead to the products, and those were at most 0.5 eV lower.", "As a test of the program alone, VASP made r²SCAN+rVV10 single points on the same structures for 1099 steps of smaller fragments without spin. Its barriers differed from our DFT code's by a mean 0.004 eV (0.6% of their mean size), and by at most 0.03."], "outcome": "The top is a saddle that was converged on DFT's forces, with a negative curvature along its mode. DFT relaxations from its two sides gave the structures before and after it. Those could stop at 0.05 eV/Å, so either may be a shelf and no true minimum.", "top_above_the_reactants_eV": {"rev-vdW-DF2": 0.41, "r²SCAN+rVV10": 0.38, "optB88-vdW": 0.5, "RPBE": 0.77, "range": "0.39 eV, 76% of their mean size (0.12 eV without RPBE)"}, "top_above_the_free_molecule_eV": {"rev-vdW-DF2": -2.27, "r²SCAN+rVV10": -2.54, "optB88-vdW": -2.19, "RPBE": -1.12, "range": "1.42 eV, 70% of their mean size (0.35 eV without RPBE)", "signs": "agree"}, "reaction_energy_eV": {"rev-vdW-DF2": -1.15, "r²SCAN+rVV10": -1.19, "optB88-vdW": -1.06, "RPBE": -0.78, "range": "0.41 eV, 39% of their mean size (0.13 eV without RPBE)", "signs": "agree"}, "rates": {"about": "By transition-state theory, at kT/h over the highest in free energy of the top and the two sides, with no tunnelling, diffusion or count of equivalent paths. Where two fragments meet, a constant is per site, and is to be multiplied by both coverages. The adsorbate's atoms vibrate harmonically on a rigid slab, with imaginary modes and those under 50 cm⁻¹ raised to that, which understates the entropy of what is loosely bound.", "°C": [200, 300, 400], "forward": {"rev-vdW-DF2_zero_point_change_to_the_top_eV": -0.08, "rev-vdW-DF2_prefactor_over_the_top_at_300_°C_per_s": "6.6e+12", "log10_rate_constant_per_s": {"rev-vdW-DF2": [9.2, 9.9, 10.4], "r²SCAN+rVV10": [9.5, 10.2, 10.6], "optB88-vdW": [8.3, 9.1, 9.7], "RPBE": [5.4, 6.8, 7.7], "range": [4.1, 3.4, 2.9], "range_without_RPBE": [1.2, 1.1, 0.9]}}, "backward": {"rev-vdW-DF2_zero_point_change_to_the_top_eV": -0.04, "rev-vdW-DF2_prefactor_over_the_top_at_300_°C_per_s": "1.1e+13", "log10_rate_constant_per_s": {"rev-vdW-DF2": [-3.2, -0.3, 1.7], "r²SCAN+rVV10": [-3.3, -0.4, 1.6], "optB88-vdW": [-3.2, -0.3, 1.7], "RPBE": [-3.1, -0.3, 1.7], "range": [0.2, 0.1, 0.1], "range_without_RPBE": [0.1, 0.1, 0.1]}}, "from_the_gas": {"about": "Of an ideal gas that is trapped at every collision, and then either leaves or takes this step, on 15 sites a nm².", "collisions_per_site_and_s_at_10_Pa": [12000.0, 11000.0, 10000.0], "log10_chance_per_collision": {"rev-vdW-DF2": [0.0, 0.0, 0.0], "r²SCAN+rVV10": [0.0, 0.0, 0.0], "optB88-vdW": [0.0, 0.0, 0.0], "RPBE": [0.0, 0.0, 0.0], "range": [0.0, 0.0, 0.0], "range_without_RPBE": [0.0, 0.0, 0.0]}}}, "in_rev-vdW-DF2": {"apart": {"CH2CO*": "C to 1 Mo; C to 2 Mo; O to 1 Mo", "CH2C*": "C to 4 Mo; C to 1 Mo", "O*": "O to 4 Mo"}, "along_the_path": {"before": {"eV_against_the_top_on_the_structures_mesh": -0.08, "parting_C4–O5_Å": 1.46, "bonded": "C to 1 Mo; C to 4 Mo; O to 4 Mo"}, "top": {"eV_against_the_top_on_the_structures_mesh": 0.0, "parting_C4–O5_Å": 1.71, "bonded": "C to 1 Mo; C to 4 Mo; O to 4 Mo"}, "after": {"eV_against_the_top_on_the_structures_mesh": -0.99, "parting_C4–O5_Å": 2.87, "bonded": "C to 1 Mo; C to 3 Mo; O to 4 Mo"}}, "at_the_top": {"bonds_to_the_slab_Å": {"C1–Mo(s)": [2.25], "C4–Mo(s)": [2.18, 2.31, 2.36, 2.52], "O5–Mo(s)": [2.15, 2.23, 2.29, 2.35]}, "own_bonds_Å": {"C1–H2": 1.1, "C1–H3": 1.1, "C1–C4": 1.42, "C4–O5": 1.71}, "bader_charge_e": -1.61, "bader_charges_e": {"C1": -0.23, "H2": 0.04, "H3": 0.04, "C4": -0.44, "O5": -1.02}, "work_function_eV": {"clean": 4.27, "with_it": 4.16}, "d_band_centre_of_the_bonded_atoms_when_clean_eV": -0.16, "largest_move_of_a_slab_atom_Å": 0.16, "wavenumbers_cm-1": "419i 171 216 243 291 324 400 481 525 774 945 1191 1366 2978 3052", "structure_Å": "C1 0.00 0.00 1.91; H2 0.41 -0.78 2.56; H3 -0.25 0.94 2.41; C4 -0.77 -0.45 0.80; O5 -1.98 0.73 0.53; Mo(s) 1.36 0.16 0.11; Mo(s) -1.04 0.57 -1.48; Mo(s) -0.25 -1.95 -0.68; Mo(s) -2.77 -1.42 0.02; Mo(s) -3.72 1.03 -0.70; Mo(s) -1.90 2.95 -0.01"}}, "notes": ["No barrier was sought between the gas and its adsorbed state."], "run_times": ["a search for a fragment's poses with the learned potential PET-MAD (89 atoms): 266 s on 16 vCPUs (AMD EPYC).", "a search for a step's saddles with the learned potential PET-MAD (89 atoms): 312 s on 16 vCPUs (Intel Xeon).", "rev-vdW-DF2 search for a saddle and its ends in our DFT code, with the learned potential PET-MAD choosing the steps (89 atoms): 713 s on 16 vCPUs (AMD EPYC).", "rev-vdW-DF2 relaxation of a slab in our DFT code (84 atoms): 71 s on 16 vCPUs (Intel Xeon).", "rev-vdW-DF2 single point on a slab in our DFT code, with a search for lower electronic states, 3 runs (84 to 89 atoms): 55 to 929 s each on 16 vCPUs (AMD EPYC, Intel Xeon).", "r²SCAN+rVV10 single point on a slab in our DFT code, with a search for lower electronic states, 2 runs (84 to 89 atoms): 183 to 483 s each on 16 vCPUs (AMD EPYC, Intel Xeon).", "optB88-vdW single point on a slab in our DFT code, with a search for lower electronic states, 2 runs (84 to 89 atoms): 81 to 96 s each on 16 vCPUs (Intel Xeon).", "RPBE single point on a slab in our DFT code, with a search for lower electronic states, 2 runs (84 to 89 atoms): 137 to 168 s each on 16 vCPUs (Intel Xeon).", "searches for saddles and their ends with a learned potential, and not DFT (89 atoms): 17 s on one shared H100.", "rev-vdW-DF2 force constants of an adsorbate by finite differences in our DFT code (89 atoms): 603 s on 16 vCPUs (AMD EPYC)."]}